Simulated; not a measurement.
{"formula": "CsSbSe2", "space_group": "P2_1/c", "property": "the gap's shift by zero-point motion and by warming, and its slope", "method": {"name": "the gap with temperature, starting from the crystal as relaxed in r²SCAN+rVV10", "program": "VASP 6.6.1; our DFT code; the learned potential PET-OMAD; the learned potential PET-MAD", "settings": {"functional": "r2SCAN"}, "run_in": "r²SCAN", "in_general": "Second-order perturbation theory (Allen, Heine and Cardona, non-adiabatic) shifts the ground state's band edges by PBEsol's or r²SCAN's harmonic phonons, corrected for long polar waves. Thermal expansion comes from a learned potential, which relaxes the crystal itself, and its effect from the ground state's method. Anharmonicity, spin–orbit coupling and excitons are omitted. PBE's zero-point shifts mostly lie within 25% of measured ones (Miglio and others, 2020), and slopes are usually too gentle. A run that names no functional takes r²SCAN where the tool allows that for the crystal, and otherwise PBEsol. In our tests on 15 crystals, r²SCAN's zero-point shifts were 40% over measured ones at the median. PBEsol's shifts are ABINIT's or Quantum ESPRESSO 7.5's, with our own pseudopotentials. r²SCAN's are VASP's, from displaced supercells. Our scripts join the sums and work out α, the expansion, supercells' force constants and, outside ABINIT, the longest waves.", "caveats": ["Its expansion is a learned potential's. Such potentials' expansions are typically 10 to 20% off measurement, and they often err on which axis expands more."]}, "structure": {"cell": {"a": 7.569, "b": 10.193, "c": 7.477, "beta": 102.74}, "sites": [["Cs", "4e", 0.1655, 0.5614, 0.2881], ["Sb", "4e", 0.4096, 0.1692, 0.369], ["Se", "4e", 0.1725, 0.2477, 0.5453], ["Se", "4e", 0.3233, 0.5699, 0.7964]], "relaxed_in": "r²SCAN+rVV10", "starting_structure": "a measured one from the Crystallography Open Database"}, "values": {"zero-point_shift_of_the_gap_with_r²SCAN's_phonons_in_meV": null, "shift_of_the_gap_at_300_K_from_the_static_crystal's_with_r²SCAN's_phonons_in_meV": null, "change_of_the_gap_with_temperature_near_300_K_with_r²SCAN's_phonons_in_meV/K": null, "change_of_the_gap_with_temperature_near_300_K_at_a_fixed_lattice_with_r²SCAN's_phonons_in_meV/K": -0.859, "zero-point_shift_of_the_gap_at_a_fixed_lattice_with_r²SCAN's_phonons_in_meV": -130, "shift_of_the_gap_at_300_K_at_a_fixed_lattice_with_r²SCAN's_phonons_in_meV": -328, "band_gap_at_300_K_with_r²SCAN's_phonons_in_eV": null, "Fröhlich_coupling_α_of_the_more_strongly_coupled_carrier_with_r²SCAN's_phonons": 3.1}, "notes_on_the_results": {"notes": ["The gap with temperature, by the non-adiabatic theory of Allen, Heine and Cardona in VASP, with r²SCAN's electrons and harmonic phonons in the ground state's own cell. Between the ground state's band edges this calculation has a gap of 1.53 eV.", "At a fixed lattice, zero-point motion moves the valence edge (at a point near k = (0.01, 0, 0.37)) by +61 meV and the conduction edge (at the zone-boundary point k = (0.5, 0, 0)) by −69, and so the gap by −130. At 300 K these are +142, −185 and −328 meV.", "For comparison, the long-range field of polar phonons alone would bind a hole by 46 meV (α = 3.1, with ⟨√m⟩² = 0.93 electron masses), and an electron by 37 meV (α = 2.6, with ⟨√m⟩² = 0.59 electron masses). That is Fröhlich's αħω, with ε∞ = 6.2, ε₀ = 17.3 and a mean polar phonon of 15 meV. The Born charges and ε∞ are by perturbation theory in our DFT code, with r²SCAN.", "The phonons' mean energy is 12 meV. The atoms' root mean square displacements along one axis at 0 and 300 K are, in pm: Se 5.5 and 17.9; Sb 4.6 and 16.0; Cs 5.3 and 18.0.", "The thermal expansion is by the quasi-harmonic approximation to first order, in the learned potential PET-OMAD, on a structure that the potential relaxed and DFT didn't. Put on the ground state's own cell, it changes the volume by +0.51% at 0 K and +3.56% at 300 K, by which temperature it has changed a by +2.17%, b by +0.30% and c by +1.25%. In r²SCAN+rVV10 that moves the gap by −7 and −49 meV, with a slope of −0.173 meV/K near 300 K. Such potentials' expansions are typically 10 to 20% off measurement, and they often err on which axis expands more. A check by a second learned potential gave no usable result.", "At a fixed lattice, the gap changes by −0.859 meV/K near 300 K. With the expansion's −7 and −49 meV, its shifts at 0 and 300 K would be −137 and −377 meV, with a slope of −1.032 meV/K, but those totals count as no value.", "The phonons were calculated in one supercell, of 64 atoms and with one wave vector for its electrons, and interpolated to a mesh of 12×8×10, with a correction for longer polar waves. Halving that mesh moves the shifts at 0 and 300 K by 30 and 5 meV, and the slope by 0.11 meV/K. The sum's broadening, of 20 meV, makes the polar phonons' part of the slope a tenth or two too steep. A few long sound waves come out imaginary or next to zero from the interpolation, and the imaginary ones are left out. Cs moves so far that anharmonicity, which is left out, probably matters at 300 K. Spin–orbit coupling is left out, which with Sb can change an edge and its shift."]}, "run_times": {"this_calculation": ["Our DFT code, r²SCAN single point (16 atoms, 36 k-points): 14 s on 4 vCPUs (AMD EPYC).", "Our DFT code, r²SCAN DFPT permittivity and Born charges with their ground state (16 atoms, 36 k-points, further k-points of its own for the field's response): 2.0 min on 16 vCPUs (Intel Xeon).", "The learned potential PET-OMAD, relaxation, and quasi-harmonic phonons in supercells (16-atom unit cell): 73 s on 16 vCPUs (Intel Xeon).", "Our DFT code, r²SCAN+rVV10 single point, 4 runs (16 atoms, 72 k-points): 10 to 23 s each on 16 vCPUs, summing to 58 s.", "Our DFT code, r²SCAN+rVV10 single point with band energies, 4 runs (16 atoms, 16 k-points, bands at 42 k-points): 13 to 26 s each on 16 vCPUs, summing to 67 s.", "The learned potential PET-MAD, relaxation, and quasi-harmonic phonons in supercells (16-atom unit cell): 71 s on 16 vCPUs (Intel Xeon)."]}}